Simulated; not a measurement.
{"formula": "KY3F10", "space_group": "Fm-3m", "property": "point defect", "of": {"defect": "interstitial K"}, "method": {"name": "HSE06 supercell at one k-point, with the atoms held where r²SCAN left them after a search in PBEsol, and corrected for its size", "program": "VASP 6.6.1, with our DFT code for the band gap and the permittivities, and pydefect 0.10.1 for the correction"}, "notes": ["Charges from +1 to −3 were calculated, in a supercell of 112 atoms whose images lie 11.5 Å apart. There, at one mean-value k-point, away from Γ, VASP relaxed eleven defect structures with PBEsol, and then, with r²SCAN, the best at each charge that the defect held. A relaxation stops, often at its first step in the second functional, once it is predicted to gain under 4 meV more in the first or 8 meV in the second, and that gain is counted. One that runs out of steps may have up to 50 meV left. The size correction (after Kumagai and Oba) uses a static permittivity of 9.4.", "VASP then ran HSE06 on six of the defect's structures and on the perfect cell, with the atoms held. Those are the states that were stable in r²SCAN or might become so, and the hybrid hasn't tested any other charge. The valence-band top is the perfect cell's highest level, moved by r²SCAN's step from its k-point to the true top, and the gap of 9.2 eV is HSE06's by our DFT code.", "Only its likeliest places were calculated, so a lower one may have been missed. Only the nearest neighbours are listed, so longer bonds may be left out.", "The remaining notes are on the crystal's structure and ground state.", "The gap of a halide in r²SCAN is typically 25 to 35% too narrow, by our tests."], "caution": "Some of these results are doubtful; see the notes after them.", "structure": {"cell": {"a": 11.54}, "sites": [["K", "8c", 0.25, 0.25, 0.25], ["Y", "24e", 0.2599, 0, 0], ["F", "32f", 0.3879, 0.3879, 0.3879], ["F", "48h", 0, 0.1659, 0.1659]], "relaxed_in": "r²SCAN", "starting_structure": "a measured one from the Crystallography Open Database"}, "values": {"host_band_gap_eV": 9.16, "stable_charges": null, "transition_levels": null}, "ground_state": {"method": "r²SCAN", "program": "our DFT code", "energy_above_hull_meV_per_atom": 0, "magnetic_order": "none"}, "notes_on_the_results": {"notes": ["The study in r²SCAN has these doubts. At a charge of 0 the electron is loosely trapped. In our tests such ones came out up to 1.1 eV deeper than in HSE06, so that charge's energy and levels aren't settled. At a charge of −3, but for the move of the conduction-band bottom to HSE06's, electrons are bound hardly more deeply than in the perfect crystal, if at all, and may lie on the host. So that charge isn't counted. A charge more negative than 0 would be unusual for this defect, and isn't counted. Whether a charge more negative than 0 is stable isn't known, since that turns on an energy that this method can't give. The hybrid ran only on its structures, so a level beside a charge of −1 and −3 isn't settled here either.", "As the Fermi level rises through the gap, the defect's charge seems to go from +1 to −1, then −3. (+1/−1) isn't settled, and came out 8.11 eV above the valence-band top and 1.05 eV below the conduction-band bottom. It takes more than one electron at once, but there the charge 0 lies 0.02 eV higher, so near that a negative U isn't shown. (−1/−3) isn't settled, and came out 8.70 eV above the valence-band top and 0.46 eV below the conduction-band bottom. It takes more than one electron at once, but there the charge −2 lies 0.04 eV higher, so near that a negative U isn't shown.", "Counting from the valence-band top, the study from r²SCAN's energies, in the same gap, has (+1/0) at 7.92 eV; (0/−1) at 8.02 eV; (−1/−3) at 8.55 eV. That study's energy at a charge of 0 isn't plain r²SCAN's, whose self-interaction tends to spread a carrier. The trapped electron's energy is taken from its orbital, as calculated in the same structure without that carrier. Not all of that study's levels are settled.", "At a charge of +1, it has 12 F at 2.67 Å and 6 Y at 3.11 Å. At a charge of −1, it has 12 F at 2.61 to 2.68 Å and 6 Y at 3.10 to 3.14 Å. At a charge of −3, it has 12 F at 2.63 to 2.69 Å and 6 Y at 3.13 to 3.16 Å.", "With self-interaction taken out, the study in r²SCAN traps an electron 1.24 eV from the conduction-band bottom, at a charge of 0. Methods can differ by half an eV or more on such a carrier, even on one structure.", "At a charge of −1 or −3 the defect has more electrons than its kind usually holds. The extra electrons may be trapped on the host's atoms beside it, and no run shows whether they would be lower if trapped far away.", "HSE06 often makes so wide a gap too narrow, by a few tenths of an eV or, in the widest, by over 2 eV, so levels may lie further from one edge or both than is given, and one just inside the true gap may be missed."], "on_the_method": {"known_error": "This sort of defect wasn't checked systematically, but donors' levels deeper than 0.1 eV were 0.3 eV from measured ones on average, and anion vacancies' 0.5 eV."}}, "run_times": {"this_property": ["Our DFT code, r²SCAN single point (28 atoms, 3×3×3 k-mesh): 7 s on 4 vCPUs (AMD EPYC).", "Our DFT code, HSE06 single point (28 atoms, 16 k-points): 31 s on 16 vCPUs (AMD EPYC).", "Our DFT code, r²SCAN single point with band energies (28 atoms, 4×4×4 k-mesh, bands at 4 k-points): 10 s on 4 vCPUs (AMD EPYC).", "Our DFT code, r²SCAN DFPT Γ-point phonons, permittivity and Born charges with their ground state (28 atoms, 3×3×3 k-mesh, further k-points of its own for the field's response): 38 s on 16 vCPUs (AMD EPYC).", "pydefect, finite-size charge corrections, 24 runs: 2 to 6 s each on 4 vCPUs, summing to 69 s.", "Its runs, timed or not, include those on the perfect crystal, and the semilocal search for the defect's structures."]}}